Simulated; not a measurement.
{"formula": "Mn2Rh3Si", "space_group": "Cmmm", "property": "electric field gradients and quadrupole couplings", "method": {"name": "r²SCAN", "program": "dft", "known_error": "In our tests on 74 crystals, none a known magnet or with a U, 83 quadrupole couplings lay typically 10% from the measured ones, but small ones can be far off, and in four salts with nearly degenerate d orbitals Fe's Mössbauer splittings were mostly 1.6 to 3 times too large."}, "notes": ["The gradients are for atoms at rest. Vzz is the tensor's principal value of largest size. A coupling is the size of eQVzz/h, for the isotope's tabulated quadrupole moment Q (Stone, IAEA, INDC(NDS)-0833, 2021). A site's number counts its element's sites in the structure's order.", "The gradients are those of the magnetic state, whose order, uneven filling of the orbitals or slight distortion can give a site a gradient or an asymmetry that the structure's symmetry forbids. Where it makes a site's atoms differ, the largest is given. An NQR line leaves out the hyperfine field of that order, which would split it.", "The remaining notes are on the crystal's structure and ground state.", "r²SCAN can give a metal moments that are too large, or that the real one lacks, and can choose the wrong order.", "r²SCAN's large moments on Mn made several metals' volumes over 5% too large in our tests."], "caution": "Some of these results are doubtful; see the notes after them.", "values": {"sites": {"Mn1": {"Vzz_1e21_V_per_m2": -0.8, "asymmetry": 0.47, "Vzz_axis": "along a", "isotope": "55Mn", "quadrupole_coupling_size_MHz": 6.36, "highest_NQR_line_MHz": 1.83}, "Mn2": {"Vzz_1e21_V_per_m2": -2.26, "asymmetry": 0.29, "Vzz_axis": "along c", "isotope": "55Mn", "quadrupole_coupling_size_MHz": 18.0, "highest_NQR_line_MHz": 5.32}, "Mn3": {"Vzz_1e21_V_per_m2": 2.69, "asymmetry": 0.27, "Vzz_axis": "along c", "isotope": "55Mn", "quadrupole_coupling_size_MHz": 21.4, "highest_NQR_line_MHz": 6.34}, "Rh1": {"Vzz_1e21_V_per_m2": 2.4, "asymmetry": 0.54}, "Rh2": {"Vzz_1e21_V_per_m2": -1.51, "asymmetry": 0.26}, "Si": {"Vzz_1e21_V_per_m2": -0.56, "asymmetry": 0.01}}}, "structure": {"cell": {"a": 4.221, "b": 12.678, "c": 6.056}, "sites": [["Mn", "2a", 0, 0, 0], ["Mn", "2d", 0, 0, 0.5], ["Mn", "4i", 0, 0.3336, 0], ["Rh", "4l", 0, 0.5, 0.2597], ["Rh", "8n", 0, 0.1718, 0.2686], ["Si", "4j", 0, 0.3398, 0.5]], "relaxed_in": "r²SCAN", "starting_structure": "a calculated one from the Alexandria database"}, "ground_state": {"method": "r²SCAN", "program": "dft", "energy_above_hull_meV_per_atom": 0, "magnetic_order": "ferromagnetic"}, "notes_on_the_results": {"notes": ["By Löwdin's projections, Mn1's d orbitals hold 5.48 electrons, and dxy + dx²−y² − (dxz + dyz)/2 − dz² is 0.00, with z along the axis of Vzz; Mn2's d orbitals hold 5.53 electrons, and dxy + dx²−y² − (dxz + dyz)/2 − dz² is −0.05, with z along the axis of Vzz; Mn3's d orbitals hold 5.51 electrons, and dxy + dx²−y² − (dxz + dyz)/2 − dz² is +0.06, with z along the axis of Vzz. These counts move charge from anions to cations, so they compare only between sites with like neighbours, and to about 0.03 electron. A positive imbalance makes Vzz more positive, but uneven p orbitals, which aren't counted, often outweigh it.", "At Rh1, Rh2 and Si, a coarser mesh of k-points may change the gradient by up to a quarter, or by 0.04 × 10²¹ V/m² where it is small."]}, "run_times": {"this_property": ["r²SCAN single point with electric field gradients, 2 runs (12 atoms, spin-polarised): 32 s (540 k-points) and 64 s (1,152 k-points) on 16 vCPUs (AMD EPYC).", "r²SCAN single point (12 atoms, 576 k-points, spin-polarised): 52 s on 16 vCPUs (AMD EPYC).", "Together these used 39 vCPU-minutes."]}}